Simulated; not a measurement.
{"formula": "MgC2O4·2H2O", "space_group": "Fddd", "property": "orbital make-up of the electronic states", "method": {"name": "r²SCAN+rVV10, with Löwdin's projections of the states", "program": "our DFT code", "known_error": "In our tests on 61 crystals, our DFT code and VASP agreed within 0.05 eV on a centre and 1 point on a share nine times in ten, but another choice of orbitals often changes a share by 10 to 60% of itself, and typically moves a centre by 0.1 eV, or by 0.3 for an early metal's d and 0.7 for a metal's p."}, "notes": ["Our DFT code projects the states on free atoms' orbitals, made orthogonal by Löwdin's method, and our own script averages over energy, so counts and shares are approximate.", "A shell's centre is the mean energy of the middle 80% of its filled states, over all its element's atoms, and its marks are the means around their 10% and 90% points. Its count includes its share of the bonds, so a formally empty shell has one too.", "Energies are from the valence-band top, and states are counted down to −12 eV. A shell may have gaps between its marks, so its centre is a mean and needn't be a level. Weight in a distant band can pull a mark far out, and the centre too.", "The shares of the highest filled and the lowest empty state are means over any states that are degenerate with them. Those within 0.3 eV can differ, since a flatter band nearby can outweigh that state.", "The rest of the states lies in shells that aren't named, such as most elements' outer s, or in no orbital, as between the atoms. Most metals' empty p shells aren't projected on, so their neighbours' counts and shares take in part of that weight.", "The remaining notes are on the crystal's structure and ground state.", "The gap in r²SCAN+rVV10 is typically 20 to 30% too narrow, by our tests."], "caution": "Some of these results are doubtful; see the notes after them.", "values": {"filled_shells": {"H 1s": {"electrons_per_atom": 0.4, "centre_eV": -6.67, "lower_mark_eV": -7.6, "upper_mark_eV": -3.5}, "C 2p": {"electrons_per_atom": 1.9, "centre_eV": -5.97, "lower_mark_eV": -10.3, "upper_mark_eV": -2.5}, "O 2p": {"electrons_per_atom": 4.9, "centre_eV": -3.1, "lower_mark_eV": -7.0, "upper_mark_eV": -0.5}}, "shares_within_0.3_eV_of_the_valence_band_top_percent": {"O 2p": 81, "C 2p": 10, "H 1s": 1, "the rest": 8}, "shares_within_0.3_eV_of_the_conduction_band_bottom_percent": {"O 2p": 48, "C 2p": 47, "H 1s": 1, "the rest": 4}, "shares_of_the_highest_filled_state_percent": {"O 2p": 81, "C 2p": 10, "H 1s": 1, "the rest": 8}, "shares_of_the_lowest_empty_state_percent": {"O 2p": 46, "C 2p": 45, "H 1s": 3, "the rest": 7}}, "structure": {"origin_choice": 2, "cell": {"a": 5.388, "b": 12.239, "c": 15.294}, "sites": [["Mg", "8a", 0.125, 0.125, 0.125], ["H", "32h", 0.1054, 0.3366, 0.0728], ["C", "16g", 0.125, 0.125, 0.574], ["O", "16f", 0.125, 0.2915, 0.125], ["O", "32h", 0.0828, 0.3723, 0.7872]], "relaxed_in": "r²SCAN+rVV10", "starting_structure": "a measured one from the Crystallography Open Database"}, "ground_state": {"method": "r²SCAN+rVV10", "program": "our DFT code", "energy_above_hull_meV_per_atom": 40, "magnetic_order": "none"}, "notes_on_the_results": {"notes": ["What a shell has below the lowest energy that is counted, as in the 2s bands of N, O and F, is left out, so its count can be short. That limit may run through a band here, so the marks and centres of C 2p may depend on it."]}, "run_times": {"this_property": ["Our DFT code, r²SCAN+rVV10 single point with density of states (26 atoms, 6×6×6 k-mesh, 12×12×12 k-mesh for the density of states): 34 s on 16 vCPUs (AMD EPYC)."]}}